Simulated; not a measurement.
{"step": "W(CH3)Cl4* + H* → WCl4* + CH4*", "face": "W(110)", "about": "Part of a network of reactions for the thermal atomic layer deposition of W on itself. The slab was cut from the crystal at rev-vdW-DF2's lattice (a = 3.172 Å), and is 6.7 Å thick, with its lowest 50% of atoms held. In rev-vdW-DF2's tests of this slab with Cl, CO and an adatom, a finer k-mesh than the energies' moved an energy of adsorption by up to 0.04 eV (2.1%), a wider cell (where the site was the same) by 0.010 eV (0.5%), and more held layers by 0.02 eV (0.8%), where the percentages are of those energies' mean size.", "method": "Plane-wave PAW DFT in our DFT code. rev-vdW-DF2 made the structures and vibrations, from starts that learned potentials proposed, and r²SCAN+rVV10, optB88-vdW and RPBE are single points on those structures. optB88-vdW is close kin to rev-vdW-DF2, so their agreement shows little, and RPBE has no dispersion, so it binds large fragments too weakly. A star marks what is adsorbed. Each fragment is alone in its cell on a clean face, where a film that grows is crowded and rough. Energies are electronic, with no zero-point energy unless they say so. The slab is W64, with its lowest 32 atoms held, in a cell of 1.14 nm² by 27.5 Å, with a dipole correction. Its k-mesh is 3×3 for structures and 3×3 for energies, which are extrapolated from a Gaussian smearing of 0.2 eV. Each energy had a search for lower electronic states. rev-vdW-DF2's also tested for a magnet, and the other methods have spin only where it found one. Wavenumbers are with the slab held still, so by the reduced mass the stretch of a bond to one of its atoms is too low, by up to about half where that atom is much the lighter. Reactants and products are each at their lowest found, and apart, from runs that aren't among those timed here. Atoms count as bonded within 1.22 times the sum of their covalent radii plus 0.1 Å, and hollows of different stacking aren't told apart.", "search": "The learned potential PET-MAD began 36 scans and 80 guesses with the bonds half made, and refined the lowest, which it also tried at 24 other places. Another learned potential climbed from 32 copies of the lowest tops. DFT tried 2 of the lowest paths, and a lower one may exist. Moves between sites and conformers are taken to be faster than the step. One calculator jumped between all these structures, which is the likely cause of any warning on its trajectory's energy.", "known_errors": ["Against 15 barriers of small molecules on Ru, Rh, Ir and NiAl, derived from measurements (three are those of functionals that match molecular beams, one of them RPBE), the mean absolute error was 0.41 eV (46% of the mean size) in rev-vdW-DF2, 0.50 (55%) in r²SCAN+rVV10, 0.35 (39%) in optB88-vdW and 0.16 (18%) in RPBE. On average rev-vdW-DF2 put the 7 from the gas 0.56 eV (77%) too low, the 5 splittings on the surface 0.29 eV (31%) too low and the 3 recombinations 0.28 eV (22%) too high. In rev-vdW-DF2, 29 differences between them of over 0.2 eV (0.87 on average) were 58% off, and 86% had the right sign. So rev-vdW-DF2 missed our pass mark (0.2 eV and 25%, with differences under 50% off and 85% right in sign). RPBE met it. Trends between faces are barely tested. No measured case had a halogen, a precursor or a large ligand, or was on Mo or a silicide.", "In all 26 whole reactions that were checked against tabulated enthalpies (of metal halides, carbonyls and RuO₄), all four methods put the way from the gaseous precursor to the film too far uphill, by a mean 1.6 to 1.9 eV a molecule (47% to 57% of the mean size). Their spread doesn't show this error, and how it's shared among the steps is unknown.", "A random 162 steps were searched again on PET-MAD alone, about three times as hard and from another seed. In rev-vdW-DF2 its top was over 0.1 eV lower (about 14% of a typical barrier) in 24, and that much higher in 11. Only 10 of the lower ones were converged saddles that lead to the products, and those were at most 0.5 eV lower.", "As a test of the program alone, VASP made r²SCAN+rVV10 single points on the same structures for 1099 steps of smaller fragments without spin. Its barriers differed from our DFT code's by a mean 0.004 eV (0.6% of their mean size), and by at most 0.03."], "outcome": "On the lowest proposed path DFT couldn't converge this step's saddle, so the barrier is only an estimate, which may be too high or too low. The top is no stationary point: DFT relaxed it with its reacting coordinates held where PET-MAD's path was highest, and with springs on any other bond within the adsorbate that was about to part. ", "reaction_energy_eV": {"rev-vdW-DF2": 0.27, "r²SCAN+rVV10": 0.41, "optB88-vdW": 0.19, "RPBE": -0.02, "range": "0.43 eV, 193% of their mean size (0.22 eV without RPBE)", "signs": "too near zero to tell"}, "in_rev-vdW-DF2": {"apart": {"W(CH3)Cl4*": "W to 4 W; Cl to 1 W (×3); Cl to 2 W", "H*": "H to 3 W", "WCl4*": "W to 4 W; Cl to 1 W (×3); Cl to 2 W", "CH4*": "no bond to the slab"}, "at_the_top": {"bonds_to_the_slab_Å": {"W1–W(s)": [2.61, 2.97, 3.07, 3.14], "Cl6–W(s)": [2.44], "Cl7–W(s)": [2.49], "Cl8–W(s)": [2.49, 2.59, 2.77], "Cl9–W(s)": [2.48]}, "own_bonds_Å": {"W1–C2": 2.25, "W1–Cl6": 2.51, "W1–Cl7": 2.43, "W1–Cl8": 2.84, "W1–Cl9": 2.43, "W1–H10": 1.69}, "bader_charge_e": -1.4, "bader_charges_e": {"W1": 1.15, "C2": -0.28, "Cl6": -0.54, "Cl7": -0.55, "Cl8": -0.57, "Cl9": -0.54}, "work_function_eV": {"clean": 5.02, "with_it": 4.75}, "d_band_centre_of_the_bonded_atoms_when_clean_eV": 0.0, "largest_move_of_a_slab_atom_Å": 0.12, "structure_Å": "W1 0.00 0.00 2.27; C2 0.26 0.37 4.47; H3 0.30 1.44 4.74; H4 1.08 -0.14 4.99; H5 -0.68 -0.03 4.87; Cl6 1.78 -1.75 2.53; Cl7 -2.06 1.24 2.58; Cl8 0.82 2.71 2.00; Cl9 -1.36 -2.00 2.54; H10 1.31 0.51 3.21; W(s) -1.19 -1.62 0.09; W(s) -2.04 1.01 0.10; W(s) 1.56 -1.52 0.11; W(s) 0.75 1.06 0.01; W(s) -0.29 3.68 0.00; W(s) 2.53 3.61 0.01"}}, "run_times": ["a search for a fragment's poses with the learned potential PET-MAD (73 atoms): 675 s on 16 vCPUs (Intel Xeon).", "a search for a step's saddles with the learned potential PET-MAD (74 atoms): 3,119 s on 16 vCPUs (Intel Xeon).", "rev-vdW-DF2 search for a saddle and its ends in our DFT code, with the learned potential PET-MAD choosing the steps, 2 runs (74 atoms): 1,147 to 8,813 s each on 16 vCPUs (AMD EPYC, Intel Xeon).", "rev-vdW-DF2 relaxation of a slab in our DFT code (64 atoms): 78 s on 16 vCPUs (Intel Xeon).", "rev-vdW-DF2 single point on a slab in our DFT code, with a search for lower electronic states, 3 runs (64 to 74 atoms): 57 to 326 s each on 16 vCPUs (AMD EPYC, Intel Xeon).", "r²SCAN+rVV10 single point on a slab in our DFT code, with a search for lower electronic states, 2 runs (64 to 74 atoms): 209 to 232 s each on 16 vCPUs (AMD EPYC, Intel Xeon).", "optB88-vdW single point on a slab in our DFT code, with a search for lower electronic states, 2 runs (64 to 74 atoms): 48 to 139 s each on 16 vCPUs (AMD EPYC, Intel Xeon).", "RPBE single point on a slab in our DFT code, with a search for lower electronic states, 2 runs (64 to 74 atoms): 58 to 120 s each on 16 vCPUs (Intel Xeon).", "searches for saddles and their ends with a learned potential, and not DFT (74 atoms): 26 s on one shared H100.", "rev-vdW-DF2 force constants of an adsorbate by finite differences in our DFT code, 2 runs (74 atoms): 1,106 to 1,153 s each on 16 vCPUs (AMD EPYC)."]}